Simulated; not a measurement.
{"formula": "Yb2Te2S2O13", "space_group": "P-1", "property": "band gap", "method": {"name": "HSE06, without phonons or spin–orbit coupling", "program": "dft", "known_error": "We have no test on such magnets, and in our tests on 44 magnetic insulators of 3d metals HSE06 missed the measured gap by 0.7 eV on average."}, "notes": ["HSE06's band edges were sought on its k-mesh, at points where the ground state's bands lie at or near their edges, and where its own levels pointed to a narrower gap. So a place that symmetry doesn't fix is usually taken from those bands, and is only rough.", "Spin–orbit coupling, which is left out, splits a partly filled f shell, and may change this gap markedly.", "Coordinates of k are in the reciprocal axes of the conventional cell.", "The remaining notes are on the crystal's structure and ground state.", "r²SCAN binds trivalent Yb too weakly, by about 0.6 eV for each Yb atom beyond its usual error, and divalent YbCl₂ by 0.4, in our tests against measurement. It also puts Yb's filled 4f levels too high, which narrows the gap of a compound of divalent Yb or closes it.", "r²SCAN can choose the wrong magnetic order, or give one to a crystal that really has none."], "caution": "The crystal's structure or ground state is in some doubt; see the notes after the results.", "structure": {"cell": {"a": 5.346, "b": 8.232, "c": 13.24, "alpha": 88.9, "beta": 87.7, "gamma": 72.56}, "sites": [["Yb", "2i", 0.0935, 0.2328, 0.3801], ["Yb", "2i", 0.2369, 0.2226, 0.8741], ["Te", "2i", 0.4455, 0.5758, 0.3653], ["Te", "2i", 0.4573, 0.4464, 0.117], ["S", "2i", 0.1097, 0.0854, 0.1267], ["S", "2i", 0.2695, 0.0739, 0.6217], ["O", "2i", 0.0438, 0.1908, 0.219], ["O", "2i", 0.112, 0.9776, 0.8952], ["O", "2i", 0.1263, 0.5892, 0.1331], ["O", "2i", 0.1435, 0.1599, 0.7153], ["O", "2i", 0.1576, 0.9389, 0.5945], ["O", "2i", 0.1563, 0.1971, 0.0441], ["O", "2i", 0.2208, 0.2045, 0.54], ["O", "2i", 0.256, 0.5623, 0.5745], ["O", "2i", 0.3079, 0.4034, 0.3323], ["O", "2i", 0.3489, 0.9422, 0.1411], ["O", "2i", 0.3906, 0.4058, 0.9616], ["O", "2i", 0.4111, 0.4173, 0.7713], ["O", "2i", 0.4457, 0.9965, 0.3653]], "relaxed_in": "r²SCAN", "starting_structure": "a measured one from the Crystallography Open Database"}, "values": {"band_gap_eV": 4.3, "gap_type": "direct", "valence_top_at": "near k = (0.46, 0.27, −0.08)", "conduction_bottom_at": "near k = (0.46, 0.27, −0.08)", "least_direct_gap_eV": 4.3, "band_gap_with_spin_orbit_eV": null}, "ground_state": {"method": "r²SCAN", "program": "dft", "energy_above_hull_meV_per_atom": 0, "band_gap_eV": 0.9, "band_gap_with_spin_orbit_eV": 0.7, "magnetic_order": "antiferromagnetic", "kind_of_order_is_decided_in_this_method": false}, "notes_on_the_results": {"notes": ["The conduction bands are as low at the zone-boundary point k = (0.5, 0, 0), to within 0.01 eV.", "HSE06 with spin–orbit coupling isn't set up here for magnets. The change that the coupling makes in r²SCAN would leave a gap of 4.10 eV, but what it does to this partly filled shell there needn't hold in HSE06.", "The remaining notes are on the crystal's structure and ground state.", "The magnetic order is undecided, since the lowest states are too close to rank with confidence.", "The ground state's band edges weren't searched for again with spin–orbit coupling, so its gap with that may be too wide."]}, "run_times": {"this_property": ["HSE06 single point with band energies, with its SCF unconverged (38 atoms, 16 k-points, bands at 6 k-points, spin-polarised): 3.0 min on 32 vCPUs (AMD EPYC).", "HSE06 single point with band energies (38 atoms, 16 k-points, bands at 6 k-points, spin-polarised): 73 min on 32 vCPUs (AMD EPYC).", "Together these used 41 vCPU-hours."]}}